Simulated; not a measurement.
{"material": "amorphous SiO₂/largely crystalline HfO₂ with an oxide layer of 75% La and 25% Tl", "family": "dipole layers between amorphous silica and largely crystalline hafnia", "design": {"dopant": "Tl", "codopant": "La", "share": 75}, "added_cations_1e14_per_cm2": {"La": 5.44, "Tl": 1.81}, "method": "Learned potentials made this structure. NEP89 quenched the two films, and PET-MAD relaxed them, and then, with every mass set to 25 u, melted the middle of the stack at 5000 K, held it at 3200 K for 4.5 ps, cooled it to 1400 K in 9 ps and then to 100 K, and relaxed it. r²SCAN at 500 eV (PAW, Γ point, dipole correction) then relaxed it for up to 12 steps, towards 0.12 eV/Å. Atoms tagged 0 stayed where the potentials put them, and those tagged 2 moved as one body. The undoped stacks' and crystalline oxides' values were calculated beforehand in the DFT code, with the same PAW files. A threshold shift is the vacuum step of a blank, which is the same stack with a layer of HfO₂, less this stack's.", "check_against_measurements": "This method missed its check: for six elements, differences between mean shifts were 0.32 V off, where 0.25 was allowed and predicting no change gives 0.44. That supports a large change's direction, and not its size. The other quantities are unchecked. No measured shift was compared for Tl.", "limits": "There is no silicon channel, gate metal or fixed charge, and the layer was put at the interface by hand. The potentials have no explicit long-range electrostatics. PET-MAD's energies favour large dipoles more than r²SCAN's do, so it probably exaggerates differences between layers. The slab's free faces can set its gap. The melt's height is fixed by an assumed volume for each oxide, which the added thickness mostly repeats.", "note": "This is one small glass. Its step scatters from glass to glass by 0.6 to 1.2 V, depending on the layer, so only the mean of many is a prediction. A state's shares are as the DFT code divides it among the atoms, and another division would give other shares.", "zero_of_the_shifts": "The blank only adds HfO₂ to HfO₂, which should shift nothing, yet its vacuum step lies 0.26 ± 0.05 V from that of the stack with no layer, for an unknown cause. So the zero of these shifts is unsure by about that much, and those from the blank were mostly more negative than the measured ones.", "threshold_shift_of_all_cells_V": {"mean": -0.825, "standard_error": 0.069, "cells": 127, "mean_from_the_stack_with_no_layer": -0.556}, "r2SCAN": {"vacuum_step_hafnia_less_silica_eV": 0.854, "slab_gap_eV": 3.047, "highest_filled_state_shares": {"O": 0.95, "Si": 0.0, "Hf": 0.03, "Tl": 0.0, "La": 0.02}, "lowest_empty_state_shares": {"O": 0.5, "Si": 0.11, "Hf": 0.0, "Tl": 0.39, "La": 0.01}, "threshold_shift_V": -1.87, "largest_force_left_eV_per_angstrom": 0.113, "dopants": {"La": {"effective_coordination_number": 4.88, "oxygen_bond_angstrom": 2.404, "share_of_its_oxygens_on_Si": 0.31, "share_of_its_oxygens_on_Hf": 0.77}, "Tl": {"effective_coordination_number": 5.39, "oxygen_bond_angstrom": 2.774, "share_of_its_oxygens_on_Si": 0.92, "share_of_its_oxygens_on_Hf": 0.15}}, "Si_O_Si_bridges": 43, "oxygens_on_one_Si": 10, "O_O_bonds": 0}, "structure_from_the_learned_potentials": {"cell_angstrom": [10.5, 10.5, 29.0], "elements": "O Si O O O Si Si Si Si O O Si O O O O Si O O O O O O Si O Si O O O O O Si O O O O Si O O Si O O Si O Si Si O O O Si Si Si Si O Si Si O Si O O O Si Si O O O O O O O O O O Hf O O O Hf Hf Hf O O O Hf O O O O Hf Hf Hf Hf O Hf Hf O O O O O Hf Hf O O O Hf Hf Hf O O O O O O O Hf O O O O O O O Hf O O Hf Hf Hf O O Hf O O O O Hf O O O O O O Hf O O O Tl O O Tl O O La La La O O La La La O", "tags": "100111011111110000011000110101110111101010111000010100011101000001110001222211122121211111112122112221212221222211121112211212122111221122112212111111111111111111", "positions_angstrom": [[4.853, 10.236, 12.231], [4.524, 10.298, 5.727], [1.972, 4.996, 6.273], [3.483, 0.028, 9.823], [1.977, 5.241, 10.448], [4.575, 2.849, 11.785], [3.104, 3.962, 6.843], [2.234, 5.804, 13.955], [6.16, 0.731, 12.472], [0.905, 8.867, 10.064], [2.022, 7.254, 14.65], [0.728, 9.444, 11.614], [10.288, 0.326, 11.53], [7.424, 4.501, 10.708], [4.598, 0.019, 7.365], [3.506, 0.895, 5.064], [0.924, 6.164, 6.738], [7.426, 4.479, 6.12], [9.435, 8.549, 8.437], [10.131, 4.235, 11.144], [7.569, 10.487, 11.93], [1.912, 10.171, 6.669], [0.801, 6.593, 8.308], [9.848, 1.529, 6.071], [4.181, 2.18, 15.843], [1.211, 7.99, 15.835], [3.828, 8.836, 5.503], [5.842, 1.891, 11.354], [4.62, 3.964, 6.176], [4.278, 3.953, 10.647], [4.375, 6.447, 9.955], [0.073, 7.683, 9.302], [3.237, 8.404, 8.022], [4.914, 3.456, 13.191], [0.945, 5.668, 12.858], [3.57, 5.948, 13.108], [3.498, 0.2, 11.456], [7.57, 10.186, 7.32], [8.622, 2.315, 11.526], [2.565, 8.672, 6.547], [10.484, 8.482, 12.603], [9.697, 3.078, 6.478], [8.604, 3.935, 11.712], [6.342, 7.443, 11.534], [5.762, 7.359, 10.04], [2.15, 1.126, 5.947], [9.974, 0.565, 7.384], [9.91, 5.659, 6.354], [6.497, 2.114, 6.707], [3.492, 5.105, 9.838], [7.138, 0.727, 6.137], [8.778, 0.781, 11.135], [8.919, 4.444, 6.826], [8.658, 4.427, 8.445], [4.135, 9.626, 8.65], [7.272, 4.965, 9.167], [5.384, 8.804, 9.351], [0.609, 5.538, 11.291], [6.092, 4.233, 8.322], [2.212, 9.943, 12.063], [2.488, 2.455, 6.843], [8.942, 10.105, 8.203], [6.124, 3.7, 6.779], [1.508, 7.546, 6.064], [8.492, 1.073, 5.292], [6.898, 6.547, 9.129], [8.639, 0.399, 9.578], [10.184, 6.691, 10.55], [3.309, 4.565, 8.308], [6.03, 0.002, 5.191], [0.724, 1.404, 5.214], [8.299, 4.592, 13.121], [3.467, 2.594, 22.118], [5.217, 3.71, 22.399], [10.47, 5.12, 21.918], [5.21, 5.081, 23.868], [2.947, 2.055, 18.481], [6.814, 2.609, 19.325], [6.878, 10.016, 19.728], [6.97, 1.127, 23.509], [6.968, 10.37, 21.927], [0.022, 1.903, 18.902], [1.716, 10.331, 23.881], [6.292, 2.466, 15.573], [6.964, 7.844, 22.11], [8.65, 9.03, 20.308], [5.283, 9.428, 15.308], [7.193, 6.951, 14.532], [3.639, 4.807, 19.747], [3.991, 7.913, 18.678], [0.015, 3.751, 19.508], [3.448, 0.587, 19.679], [3.455, 5.121, 21.918], [5.673, 5.513, 17.289], [8.72, 3.709, 22.402], [8.714, 5.084, 23.869], [6.129, 4.522, 15.559], [2.536, 6.588, 19.369], [8.722, 10.331, 23.879], [5.217, 10.332, 23.882], [5.214, 8.962, 22.409], [0.962, 6.347, 18.048], [3.464, 10.37, 21.925], [8.345, 2.845, 15.597], [10.469, 2.594, 22.12], [3.46, 6.372, 23.503], [1.718, 3.711, 22.406], [2.629, 3.12, 16.746], [10.469, 10.372, 21.921], [10.463, 7.846, 22.113], [5.221, 2.274, 23.929], [1.71, 7.524, 23.933], [8.609, 3.746, 20.267], [1.83, 3.894, 20.316], [5.123, 8.884, 20.224], [3.468, 1.125, 23.509], [6.993, 4.44, 18.378], [1.367, 1.797, 15.954], [5.2, 3.682, 20.295], [1.72, 2.274, 23.936], [5.215, 7.522, 23.931], [2.156, 7.886, 17.205], [8.163, 1.076, 19.622], [6.962, 6.374, 23.498], [1.695, 10.028, 20.104], [6.96, 5.12, 21.913], [6.755, 8.443, 16.168], [8.715, 8.962, 22.405], [10.469, 1.123, 23.509], [6.509, 1.974, 17.455], [10.129, 9.749, 17.991], [10.206, 0.066, 19.714], [6.971, 2.595, 22.115], [8.71, 7.524, 23.93], [9.938, 5.867, 19.159], [7.431, 6.619, 17.168], [1.713, 8.962, 22.406], [3.463, 7.845, 22.119], [6.918, 9.315, 17.923], [4.894, 7.376, 16.985], [1.714, 5.082, 23.88], [8.718, 2.275, 23.936], [0.008, 6.948, 16.3], [10.463, 6.376, 23.503], [5.158, 6.257, 19.331], [5.468, 1.07, 19.862], [1.042, 4.389, 17.732], [1.073, 2.626, 13.703], [6.404, 1.194, 13.958], [3.863, 4.578, 17.72], [1.056, 2.35, 9.681], [3.27, 1.804, 11.72], [1.014, 9.527, 15.455], [7.722, 6.21, 19.779], [8.27, 8.381, 13.165], [8.598, 5.094, 15.587], [2.14, 4.548, 15.002], [3.784, 9.883, 18.149], [9.762, 0.555, 16.308], [3.422, 10.376, 15.902], [5.747, 5.632, 13.168], [8.277, 9.414, 15.187]]}, "structure_after_r2SCAN": {"cell_angstrom": [10.5, 10.5, 29.0], "elements": "O Si O O O Si Si Si Si O O Si O O O O Si O O O O O O Si O Si O O O O O Si O O O O Si O O Si O O Si O Si Si O O O Si Si Si Si O Si Si O Si O O O Si Si O O O O O O O O O O Hf O O O Hf Hf Hf O O O Hf O O O O Hf Hf Hf Hf O Hf Hf O O O O O Hf Hf O O O Hf Hf Hf O O O O O O O Hf O O O O O O O Hf O O Hf Hf Hf O O Hf O O O O Hf O O O O O O Hf O O O Tl O O Tl O O La La La O O La La La O", "tags": "100111011111110000011000110101110111101010111000010100011101000001110001222211122121211111112122112221212221222211121112211212122111221122112212111111111111111111", "positions_angstrom": [[4.844, 10.019, 12.018], [4.524, 10.298, 5.727], [1.972, 4.996, 6.273], [3.405, 0.008, 9.777], [1.899, 5.186, 10.402], [4.591, 2.712, 11.732], [3.104, 3.962, 6.843], [1.992, 5.748, 13.854], [6.105, 0.532, 12.351], [0.916, 8.823, 10.047], [1.802, 7.208, 14.53], [0.689, 9.379, 11.598], [10.271, 0.273, 11.509], [7.342, 4.418, 10.688], [4.598, 0.019, 7.365], [3.506, 0.895, 5.064], [0.924, 6.164, 6.738], [7.426, 4.479, 6.12], [9.435, 8.549, 8.437], [10.004, 4.19, 11.022], [7.569, 10.351, 11.898], [1.912, 10.171, 6.669], [0.801, 6.593, 8.308], [9.848, 1.529, 6.071], [3.635, 2.026, 15.448], [0.762, 7.881, 15.588], [3.828, 8.836, 5.503], [5.813, 1.732, 11.242], [4.62, 3.964, 6.176], [4.199, 3.863, 10.659], [4.363, 6.379, 9.994], [0.054, 7.672, 9.286], [3.237, 8.404, 8.022], [4.982, 3.304, 13.136], [0.732, 5.654, 12.75], [3.338, 5.786, 13.005], [3.463, 0.085, 11.417], [7.57, 10.186, 7.32], [8.563, 2.239, 11.579], [2.565, 8.672, 6.547], [10.421, 8.387, 12.512], [9.697, 3.078, 6.478], [8.525, 3.874, 11.71], [6.328, 7.408, 11.508], [5.741, 7.326, 10.027], [2.15, 1.126, 5.947], [9.974, 0.565, 7.384], [9.91, 5.659, 6.354], [6.497, 2.114, 6.707], [3.444, 5.054, 9.86], [7.138, 0.727, 6.137], [8.748, 0.716, 11.146], [8.919, 4.444, 6.826], [8.658, 4.427, 8.445], [4.135, 9.626, 8.65], [7.269, 4.951, 9.17], [5.365, 8.773, 9.336], [0.485, 5.486, 11.191], [6.092, 4.233, 8.322], [2.177, 9.863, 12.064], [2.488, 2.455, 6.843], [8.942, 10.105, 8.203], [6.124, 3.7, 6.779], [1.508, 7.546, 6.064], [8.492, 1.073, 5.292], [6.889, 6.53, 9.118], [8.625, 0.397, 9.571], [10.076, 6.651, 10.458], [3.309, 4.565, 8.308], [6.03, 0.002, 5.191], [0.724, 1.404, 5.214], [8.236, 4.556, 13.102], [2.836, 2.433, 21.818], [4.586, 3.55, 22.099], [9.84, 4.96, 21.617], [4.58, 4.921, 23.568], [2.377, 1.863, 18.194], [6.203, 2.49, 19.044], [6.248, 9.9, 19.444], [6.339, 0.967, 23.208], [6.337, 10.21, 21.627], [-0.596, 1.695, 18.538], [1.085, 10.171, 23.58], [5.765, 2.422, 15.274], [6.334, 7.684, 21.81], [8.015, 8.86, 19.999], [4.792, 9.18, 14.93], [6.91, 6.805, 14.451], [3.02, 4.653, 19.501], [3.358, 7.765, 18.399], [-0.592, 3.539, 19.173], [2.871, 0.371, 19.394], [2.825, 4.961, 21.617], [5.069, 5.405, 17.092], [8.09, 3.549, 22.102], [8.083, 4.924, 23.569], [5.665, 4.486, 15.371], [1.904, 6.392, 19.082], [8.092, 10.171, 23.579], [4.587, 10.172, 23.582], [4.584, 8.802, 22.109], [0.417, 6.127, 17.714], [2.834, 10.209, 21.625], [7.81, 2.709, 15.5], [9.839, 2.434, 21.82], [2.83, 6.212, 23.203], [1.087, 3.551, 22.106], [2.142, 2.938, 16.505], [9.838, 10.212, 21.621], [9.833, 7.686, 21.812], [4.59, 2.114, 23.628], [1.079, 7.364, 23.632], [8.028, 3.562, 19.971], [1.199, 3.713, 20.005], [4.454, 8.789, 19.918], [2.838, 0.964, 23.208], [6.457, 4.343, 18.121], [0.83, 1.712, 15.59], [4.591, 3.542, 19.999], [1.089, 2.114, 23.636], [4.585, 7.362, 23.63], [1.561, 7.766, 17.027], [7.544, 0.929, 19.28], [6.332, 6.214, 23.198], [1.083, 9.821, 19.798], [6.329, 4.96, 21.613], [6.252, 8.332, 15.928], [8.085, 8.802, 22.105], [9.839, 0.963, 23.209], [5.787, 1.961, 17.178], [9.519, 9.554, 17.695], [9.586, -0.14, 19.406], [6.341, 2.435, 21.815], [8.08, 7.364, 23.629], [9.312, 5.624, 18.687], [6.82, 6.576, 17.077], [1.083, 8.802, 22.106], [2.832, 7.685, 21.818], [6.251, 9.32, 17.602], [4.298, 7.244, 16.72], [1.083, 4.922, 23.579], [8.088, 2.114, 23.635], [-0.438, 6.775, 15.891], [9.833, 6.216, 23.202], [4.528, 6.126, 19.083], [4.858, 0.939, 19.584], [0.452, 4.163, 17.377], [0.985, 2.599, 13.435], [6.167, 0.983, 13.848], [3.286, 4.422, 17.466], [1.082, 2.304, 9.86], [3.292, 1.678, 11.749], [0.522, 9.402, 15.187], [7.156, 6.101, 19.534], [8.225, 8.129, 13.169], [8.12, 4.946, 15.689], [1.832, 4.485, 14.866], [3.189, 9.73, 17.821], [9.266, 0.525, 16.084], [2.979, 10.199, 15.558], [5.532, 5.597, 13.056], [7.83, 9.296, 15.0]]}, "run_times": ["melt and quench of 2 cells with the learned potential PET-MAD, 64 runs (162 atoms): 4,202 to 8,250 s each on 4 vCPUs (AMD EPYC).", "r²SCAN relaxation, 127 runs (162 atoms): 141 to 1,299 s each on 16 vCPUs (AMD EPYC, Intel Xeon).", "HSE06 single point, 4 runs (162 atoms): 503 to 770 s each on 16 vCPUs (AMD EPYC, Intel Xeon)."]}